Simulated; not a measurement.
{"formula": "Ni2FeO4", "space_group": "Fd-3m", "property": "electric field gradients and quadrupole couplings", "method": {"name": "r²SCAN+U (U = 2.4 eV on Ni and 2.5 eV on Fe)", "program": "our DFT code", "known_error": "In our tests on 74 crystals, none a known magnet or with a U, 83 quadrupole couplings lay typically 10% from the measured ones, but small ones can be far off, and in four salts with nearly degenerate d orbitals Fe's Mössbauer splittings were mostly 1.6 to 3 times too large."}, "notes": ["The gradients are for atoms at rest. Vzz is the tensor's principal value of largest size. A coupling is the size of eQVzz/h, for the isotope's tabulated quadrupole moment Q (Stone, IAEA, INDC(NDS)-0833, 2021).", "The gradient at Ni is less sure than the known error says. In our repeats of gradients over 0.3 × 10²¹ V/m² that passed our other checks, our DFT code's and VASP's sizes differed by over a quarter at 17 of 48 sites of Ni and 12 of 44 of Ir, against 4% of all others.", "The gradients are those of the magnetic state, whose order, uneven filling of the orbitals or slight distortion can give a site a gradient or an asymmetry that the structure's symmetry forbids. Where it makes a site's atoms differ, the largest is given. An NQR line leaves out the hyperfine field of that order, which would split it.", "The remaining notes are on the crystal's structure and ground state.", "r²SCAN+U can choose the wrong magnetic order, or give one to a crystal that really has none."], "caution": "Some of these results are doubtful; see the notes after them.", "values": {"sites": {"Ni": {"Vzz_1e21_V_per_m2": -0.63, "asymmetry": 0.0, "isotope": "61Ni", "quadrupole_coupling_size_MHz": 2.47, "highest_NQR_line_MHz": 1.23}, "Fe": {"Vzz_1e21_V_per_m2": 0.0}, "O": {"Vzz_1e21_V_per_m2": -0.19, "asymmetry": 0.0, "Vzz_axis": "along ⟨111⟩ (towards a neighbouring Fe)", "isotope": "17O", "quadrupole_coupling_size_MHz": 0.12, "highest_NQR_line_MHz": 0.036}}}, "structure": {"origin_choice": 2, "cell": {"a": 8.258}, "sites": [["Ni", "16c", 0, 0, 0], ["Fe", "8b", 0.375, 0.375, 0.375], ["O", "32e", 0.2419, 0.2419, 0.2419]], "relaxed_in": "r²SCAN+U (U = 2.4 eV on Ni and 2.5 eV on Fe)", "starting_structure": "a calculated one from the Materials Project"}, "ground_state": {"method": "r²SCAN+U", "program": "our DFT code", "energy_above_hull_meV_per_atom": 14, "magnetic_order": "ferrimagnetic"}, "notes_on_the_results": {"notes": ["Among the atoms of O, Vzz lies along 4 different directions.", "By Löwdin's projections, O's p orbital along the axis of Vzz holds 1.72 electrons, and the two across it 1.71 each on average. These counts move charge from anions to cations, so they compare only between sites with like neighbours, and to about 0.03 electron. In our tests an imbalance of under 0.2 electron followed the gradient poorly.", "At Ni, a coarser mesh of k-points may change the gradient by up to a quarter, or by 0.04 × 10²¹ V/m² where it is small.", "The remaining notes are on the crystal's structure and ground state.", "The Fe ions lie on a symmetry axis and, by a rough count from the net moment, may have their d level partly filled, and no run started from a Jahn–Teller distortion that alternates from ion to ion. So r²SCAN+U could have missed a gap that needs such a distortion, or an order of the orbitals or charges.", "The electrons with a U may settle in several states, and this is the lowest that a search found in this cell.", "The crystal comes out as a metal with its U, which suits insulators: a U favours moments, and an order of charges or orbitals that would open a gap can be missed."]}, "run_times": {"this_property": ["Our DFT code, r²SCAN+U single point with electric field gradients (14 atoms, 11×11×11 k-mesh, spin-polarised): 18 s on 16 vCPUs (AMD EPYC).", "Our DFT code, r²SCAN+U single point with electric field gradients (14 atoms, 9×9×9 k-mesh, spin-polarised): 42 s on 4 vCPUs (AMD EPYC).", "Our DFT code, r²SCAN+U single point (14 atoms, 9×9×9 k-mesh, spin-polarised): 49 s on 4 vCPUs (AMD EPYC).", "Together these used 11 vCPU-minutes."]}}